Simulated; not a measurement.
{"formula": "AcSF", "space_group": "P4/nmm", "property": "point defect", "of": {"defect": "interstitial F"}, "method": {"name": "r²SCAN supercell at one k-point, searched from several starting structures in PBEsol, relaxed in VASP, given its energies by single points in our DFT code, corrected for its size, and set against HSE06's band edges", "program": "VASP 6.6.1 for the supercells' structures, with our DFT code for their energies, our DFT code for the band edges and the permittivity, and pydefect 0.10.1 for the correction", "known_error": "This sort of defect wasn't checked systematically, but donors' levels deeper than 0.1 eV were 0.4 eV from measured ones on average, and anion vacancies' 0.6 eV; formation energies were 0.5 eV off for Schottky and Frenkel pairs, nearly all in halides, and a like calculation of neutral oxygen vacancies was 0.8 eV off. All those tests but the oxygen vacancies' had VASP's energies for the supercells, and not our DFT code's. The cells weren't relaxed again in our DFT code, which would usually change the energies only slightly."}, "notes": ["Charges from +1 to −1 were calculated, in a supercell of 48 atoms whose images lie 11.0 Å apart. There, at one mean-value k-point, away from Γ, VASP relaxed nine defect structures with PBEsol, and then, with r²SCAN, the best at each charge that the defect held. A relaxation stops, often at its first step in the second functional, once it is predicted to gain under 4 meV more in the first or 8 meV in the second, and that gain is counted. One that runs out of steps may have up to 50 meV left. The size correction (after Kumagai and Oba) uses a static permittivity of 15.4 to 15.9 by axis.", "F₂ is taken as no richer than at 1000 K and 1 bar, and all else is at 0 K.", "Only its likeliest places were calculated, so a lower one may have been missed. Only the nearest neighbours are listed, so longer bonds may be left out. HSE06 often makes so wide a gap too narrow, by a few tenths of an eV or, in the widest, by over 2 eV, so levels may lie further from one edge or both than is given, and one just inside the true gap may be missed. The edges' error also passes into the formation energies of charged states, and of those with a shallow or localised carrier.", "The remaining notes are on the crystal's structure and ground state.", "The gap in r²SCAN is typically 20 to 30% too narrow, by our tests."], "values": {"host_band_gap_eV": 2.92, "stable_charges": [1, -1], "transition_levels": [{"charges": "+1/-1", "above_valence_band_eV": 1.52, "below_conduction_band_eV": 1.39}], "formation_energy_with_fermi_level_at_valence_band_top_eV": {"+1": 0.56, "-1": 3.61}, "formation_energy_with_fermi_level_in_mid_gap_eV": 2.02, "growth_for_these_energies": {"favours_the_defect": "most", "chemical_potentials_from_elements_at_0_K_eV": {"F": -3.92}, "in_equilibrium_with": ["elemental S", "solid Ac₂SF₄ from Alexandria"]}, "opposite_growth": {"chemical_potentials_from_elements_at_0_K_eV": {"F": -5.94}, "in_equilibrium_with": ["solid AcS (structure by analogy)"], "adds_to_formation_energy_eV": 2.02}}, "structure": {"origin_choice": 2, "cell": {"a": 4.218, "c": 7.1}, "sites": [["Ac", "2c", 0.25, 0.25, 0.2299], ["S", "2c", 0.25, 0.25, 0.6566], ["F", "2a", 0.75, 0.25, 0]], "relaxed_in": "r²SCAN", "starting_structure": "a guess, made by putting other elements into another crystal's structure, and relaxing or resizing it with learned potentials"}, "ground_state": {"method": "r²SCAN", "program": "our DFT code", "energy_above_hull_meV_per_atom": 0, "magnetic_order": "none"}, "notes_on_the_results": {"notes": ["Aligned by the mean electrostatic potential, HSE06's valence-band top lies 0.46 eV below r²SCAN's, and its conduction-band bottom 0.05 eV above r²SCAN's, whose gap is 2.41 eV with the supercell's settings. These values leave out spin–orbit coupling, which narrows the ground state's gap by 0.07 eV. Unless it is said below, a deep level stays put while those edges move, so its depth changes by that edge's shift.", "The formation energies and levels are from single points in our DFT code with r²SCAN, at the same k-point, on the structures that VASP relaxed: the perfect cell's and the defect's at charges of +1 and −1. The elements' energies are our DFT code's too, as the chemical potentials are. The structures, the spins and the orbitals that decide which states count are VASP's. So are r²SCAN's own gap and band edges above.", "The level (+1/−1) takes more than one electron at once (negative U), and there the charge 0 lies 1.37 eV higher by a hydrogen-like estimate.", "At a charge of −1, it has 4 Ac at 2.66 to 2.72 Å and 4 S at 2.69 Å. At a charge of +1, it has 1 S at 2.32 Å, 2 Ac at 2.38 to 2.57 Å and 2 F at 2.46 to 2.72 Å, and one S atom has moved 1.3 Å away from it.", "From its element at 0 K, whatever else that would form, it costs 3.92 eV less."]}, "run_times": {"this_property": ["Our DFT code, r²SCAN single point, 4 runs: from 4 s (6 atoms, 64 k-points) to 61 s (49 atoms, 1 k-point, charged cell) on 4 vCPUs (Intel Xeon), summing to 3.0 min.", "Our DFT code, HSE06 single point with band energies (6 atoms, 64 k-points, bands at 1 k-point): 24 s on 16 vCPUs (AMD EPYC).", "Our DFT code, r²SCAN single point with band energies (6 atoms, 144 k-points, bands at 4 k-points): 7 s on 4 vCPUs (Intel Xeon).", "Our DFT code, r²SCAN DFPT Γ-point phonons, permittivity and Born charges with their ground state (6 atoms, 128 k-points, 128-point k-mesh for the field's response in a reduced basis, 864-point k-mesh for the sum of the electric susceptibility): 65 s on 16 vCPUs (Intel Xeon).", "pydefect, finite-size charge corrections, 11 runs: 2 to 3 s each on 4 vCPUs (AMD EPYC), summing to 23 s.", "Its runs, timed or not, include those on the perfect crystal, and any on an element, but not those behind its hull of competing phases."]}}